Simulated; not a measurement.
{"formula": "Po", "space_group": "R-3m", "property": "band gap", "method": {"name": "HSE06, without phonons or spin–orbit coupling", "program": "dft", "known_error": "In our tests HSE06 closed several narrow gaps, of up to 0.3 eV, and an optical one of 0.75 eV. A zero can also be false where the real crystal has a lower symmetry."}, "notes": ["The calculation keeps the crystal's symmetry, so it could miss a gap that needs orbitals or charges to order, or atoms to pair.", "The remaining notes are on the crystal's structure and ground state.", "A real form can lie above another if it is made at high pressure or temperature. DFT can also misrank two forms, as r²SCAN puts rutile above anatase, and hcp Co above bcc."], "caution": "The crystal's structure or ground state is in some doubt; see the notes after the results.", "values": {"band_gap_eV": 0.0, "band_gap_with_spin_orbit_eV": null}, "measured": ["Measured: band gap 0 eV (β, simple rhombohedral, metallic, no gap)."], "structure": {"cell": {"a": 4.719, "c": 5.668}, "sites": [["Po", "3a", 0, 0, 0]], "relaxed_in": "r²SCAN+rVV10", "starting_structure": "a measured one from the Crystallography Open Database"}, "ground_state": {"method": "r²SCAN+rVV10", "program": "dft", "energy_above_hull_meV_per_atom": 24, "band_gap_eV": 0.0, "band_gap_with_spin_orbit_eV": 0.0, "magnetic_order": "none"}, "notes_on_the_results": {"notes": ["HSE06 with spin–orbit coupling wasn't run, since so plain a metal would have no gap with it either.", "The remaining notes are on the crystal's structure and ground state.", "The crystal's relaxation moved far from the starting structure.", "Its cell's c ends 15% longer than in the measured structure from which it began, which is beyond the usual error.", "The crystal's structure is within 0.1 Å of space group Pm-3m.", "The crystal lies 24 meV per atom above another structure of this formula, one built by analogy with a form of Te, in space group P3_221."]}, "run_times": {"this_property": ["HSE06 single point with band energies (1 atom, 500 k-points, bands at 5 k-points): 25 s on 16 vCPUs (AMD EPYC)."]}}